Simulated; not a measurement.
{"formula": "MgTi2O4", "space_group": "P1", "property": "refractive index and optical absorption", "method": {"name": "r²SCAN+U by independent particles, moved to HSE06's gap, without excitons, local fields, phonons or spin–orbit coupling", "program": "dft", "known_error": "We have no test on magnets, and in our tests on 54 other crystals with direct gaps over 1.2 eV, it missed the refractive index measured below the gap by 3% on average."}, "notes": ["In a magnet one shift for all transitions is crude, and those within an ion's own shell, which colour many such crystals, are missing.", "HSE06 can hold up moments and open a false gap in a compound that is really a metal, as many with one d electron or a mixed valence are.", "The onsets share the error of HSE06's gap. In our tests on seven magnetic oxides of Ti or V, HSE06's gap was 0.9 to 2.2 eV wider than the measured one.", "Coordinates of k are in the reciprocal axes of the conventional cell.", "The remaining notes are on the crystal's structure and ground state.", "r²SCAN+U can choose the wrong magnetic order, or give one to a crystal that really has none.", "A U can give moments to a compound with one d electron that really has none, as it does the metal SrVO₃, and VO₂, whose ions really pair.", "With a U, an order of the d orbitals can distort a crystal far more than it really does."], "caution": "Some of these results are doubtful; see the notes after them.", "structure": {"cell": {"a": 5.991, "b": 6.038, "c": 14.913, "alpha": 90.61, "beta": 90.02, "gamma": 119.53}, "sites": [["Mg", "1a", 0, 0, 0], ["Mg", "1a", 0.0012, 0.0057, 0.6242], ["Mg", "1a", 0.3319, 0.6663, 0.9587], ["Mg", "1a", 0.6623, 0.3349, 0.2942], ["Mg", "1a", 0.6664, 0.3395, 0.6676], ["Mg", "1a", 0.9983, 0.0063, 0.3778], ["Ti", "1a", 0.1626, 0.8267, 0.1694], ["Ti", "1a", 0.1635, 0.3302, 0.1688], ["Ti", "1a", 0.3259, 0.167, 0.8351], ["Ti", "1a", 0.3303, 0.6734, 0.3362], ["Ti", "1a", 0.3316, 0.6692, 0.7108], ["Ti", "1a", 0.501, 0.5046, 0.5025], ["Ti", "1a", 0.5079, 0.0158, 0.5033], ["Ti", "1a", 0.6629, 0.3311, 0.043], ["Ti", "1a", 0.6651, 0.8348, 0.1678], ["Ti", "1a", 0.8315, 0.1626, 0.8357], ["Ti", "1a", 0.8379, 0.6763, 0.8357], ["Ti", "1a", 0.9935, 0.5035, 0.5033], ["O", "1a", 0.0163, 0.5205, 0.2459], ["O", "1a", 0.1468, 0.8373, 0.9121], ["O", "1a", 0.1633, 0.31, 0.9144], ["O", "1a", 0.1684, 0.3651, 0.4222], ["O", "1a", 0.1896, 0.8309, 0.4201], ["O", "1a", 0.3129, 0.1427, 0.0903], ["O", "1a", 0.3347, 0.6623, 0.0919], ["O", "1a", 0.3367, 0.6827, 0.5812], ["O", "1a", 0.3563, 0.2001, 0.5795], ["O", "1a", 0.4728, 0.509, 0.2492], ["O", "1a", 0.495, 0.98, 0.2477], ["O", "1a", 0.5011, 0.0253, 0.7534], ["O", "1a", 0.5141, 0.4993, 0.7579], ["O", "1a", 0.6414, 0.8156, 0.4231], ["O", "1a", 0.6637, 0.3372, 0.4247], ["O", "1a", 0.6676, 0.3421, 0.9132], ["O", "1a", 0.6875, 0.8616, 0.9127], ["O", "1a", 0.8138, 0.1755, 0.5799], ["O", "1a", 0.8329, 0.6494, 0.5812], ["O", "1a", 0.8344, 0.6856, 0.0853], ["O", "1a", 0.8484, 0.1632, 0.0902], ["O", "1a", 0.9798, 0.4792, 0.7575], ["O", "1a", 0.9957, 0.0005, 0.2445], ["O", "1a", 0.9964, 0.9985, 0.7571]], "relaxed_in": "r²SCAN+U (U = 1.4 eV on Ti)", "starting_structure": "a calculated one from the Materials Project"}, "values": {"refractive_index_at_long_wavelengths": 2.15, "electronic_permittivity": 4.63, "refractive_index_at_589_nm": 2.5, "refractive_index_at_589_nm_by_polarisation": {"nearly perpendicular to the ab plane": 2.27, "nearly perpendicular to the ac plane": 2.58, "at 5° from a": 2.62}, "birefringence_at_long_wavelengths": 0.14, "birefringence_at_589_nm": 0.354, "abbe_number": null, "onset_of_direct_absorption_at_1_per_μm_eV": 2.18, "onset_above_band_gap_eV": 0.37, "onset_of_direct_absorption_at_10_per_μm_eV": 2.41, "direct_absorption_at_589_nm_per_μm": 0.4, "efficiency_of_an_ideal_solar_cell_0.5_μm_thick_by_direct_absorption_percent": 16.1}, "ground_state": {"method": "r²SCAN+U", "program": "dft", "energy_above_hull_meV_per_atom": 23, "magnetic_order": "ferrimagnetic", "kind_of_order_is_decided_in_this_method": false}, "notes_on_the_results": {"notes": ["Every transition is moved up by 0.95 eV, which makes the least direct gap 2.04 eV, as in HSE06. The band gap in HSE06 is 1.80 eV, and without phonons nothing is absorbed between the two.", "The transition across r²SCAN+U's least direct gap, at a point near k = (0.08, −0.4, 0.26), is forbidden or nearly so: its Kane energy 2|p|²/m is under 0.01 eV. No transition at that point up to 3.0 eV higher has a mean Kane energy of 1 eV.", "Some polarisation reaches 1 per μm at 2.12 eV, and at 2.21 eV all of them do, a spread of 0.09 eV. The first polarisation lies at 25° from b and the last at 26° from c, 89° apart.", "Up to 9 eV, the mean ε₂, smoothed by 0.1 eV, has a peak of 4.3 at 2.8 eV.", "Light of 589 nm lies above the direct gap, so the index there is the real part of a complex one, which we haven't tested and which can change fast with the wavelength. The mean index rises by 0.3023 from 656 to 486 nm, for an Abbe number of 5.0, which doesn't count, since the crystal absorbs at or near those wavelengths.", "Sunlight (AM1.5G) offers 19.6 mA/cm² above the band gap of 1.80 eV, of which a film 500 nm thick on a mirror, with no reflection at its front, absorbs 11.7 by direct transitions. With only the radiative loss of a perfect absorber with that gap, a film's efficiency would be 16.1%.", "The remaining notes are on the crystal's structure and ground state.", "The crystal's relaxation began in space group P3m1 with 42 atoms in the primitive cell, and didn't keep that symmetry.", "The crystal lies 23 meV per atom above another structure of this formula, one from the Materials Project in space group P4_1.", "The magnetic order is undecided, since the lowest states are too close to rank with confidence."]}, "run_times": {"this_property": ["HSE06 single point with band energies (42 atoms, 24 k-points, bands at 6 k-points, spin-polarised): 3.5 min on 32 vCPUs (AMD EPYC).", "r²SCAN+U single point with independent-particle optics (42 atoms, 96 k-points, 24-point k-mesh for the optics, 346 bands, k·p interpolation between the k-points, spin-polarised): 5.0 min on 16 vCPUs (AMD EPYC).", "r²SCAN+U single point with independent-particle optics (42 atoms, 96 k-points, 1 k-point for the optics, 112 empty bands, spin-polarised): 10 min on 16 vCPUs (AMD EPYC).", "Together these used 6.0 vCPU-hours."]}}